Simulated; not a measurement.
{"series": "on hydroxylated monoclinic HfO₂(001), with 7.6 bridging OH per nm²: SiH₂(NEt₂)₂ loses one NEt₂ after another, the first as it arrives from the gas", "what_changes": "the number of ligands already lost", "about": "These values are gathered from the members' own records, and the series may have further members that aren't given here. A pair of members is compared in the methods that have both. The methods disagree on it if two put it in opposite orders, each by more than any stated margin, and it's otherwise too close to tell if one is within that margin. Signs are counted likewise. A percentage is null where the mean size is within the margin. Agreement between methods doesn't show that they're right.", "quantities": [{"quantity": "the barrier from the lowest earlier minimum on the surface to the saddle, in eV", "methods_and_checks": ["Plane-wave PAW DFT on slabs in VASP 6.6.1, with no zero-point terms. A learned potential proposed the structures, r²SCAN+rVV10 converged them, and any other method is a single point on those. This sort of step missed our check against measurements. Against 4 measured apparent activation energies, of silanes with silica's OH and of water with Al–CH₃, with zero-point terms added, r²SCAN+rVV10 was off by 0.27 eV on average (31% of their mean size), and too low in 2. On the same structures the error was 0.26 eV (30%) in HSE06-D3(BJ), 0.28 eV (33%) in rev-vdW-DF2, 0.48 eV (56%) in RPBE. Of 5 differences over 0.3 eV between those cases, r²SCAN+rVV10 had the right sign in 3, and was off by 0.45 eV (55%) on average. One reference was measured in supercritical CO₂, and one is our slope through two measured rates. No barrier of a metal precursor, or on a nitride, was checked. As a rough test of energies, one molecule's ligand exchanges in r²SCAN+rVV10 released this share of a whole cycle's measured heat, which includes the film's condensation: 72% for Al₂O₃. These checks, and any counts of repeated searches, are from calculations in our DFT code, another code. On our DFT code's structures for 81 cases, VASP's barriers and energies differed from that code's by a mean 0.016 eV in r²SCAN+rVV10 (1.4% of their mean size), by 0.009 eV or less in HSE06-D3(BJ) and RPBE (under 1%), and by 0.031 eV in rev-vdW-DF2 (3%). In the 38 quickest of 64 cases that were repeated whole, r²SCAN+rVV10's values differed by a median 0.013 eV (1%). But three of those searches ended with another path or site, and had values up to fourfold, or 1.5 eV, apart. RPBE has no dispersion term, so can put a state that dispersion binds, as it does a large adsorbed molecule, far too high. The methods' agreement is therefore also counted without it."], "members": [{"member": "0", "note": "Its own record lists a doubt.", "r²SCAN+rVV10": 0.06, "HSE06-D3(BJ)": 0.09, "rev-vdW-DF2": 0.07, "RPBE": 0.31}, {"member": "1", "r²SCAN+rVV10": 0.86, "HSE06-D3(BJ)": 0.9, "rev-vdW-DF2": 0.76, "RPBE": 0.71}], "agreement": {"margin": 0.03, "all methods but RPBE": {"on_each_member's_sign": {"agree": 2, "disagree": 0}, "on_each_pair's_order": {"agree": 1, "disagree": 0}}, "all methods": {"on_each_member's_sign": {"agree": 2, "disagree": 0}, "on_each_pair's_order": {"agree": 1, "disagree": 0}}, "HSE06-D3(BJ) against r²SCAN+rVV10": {"on_each_member's_sign": {"agree": 2, "disagree": 0}, "on_each_pair's_order": {"agree": 1, "disagree": 0}, "mean_difference": 0.035, "mean_absolute_difference_as_percent_of_the_mean_size": 7.6, "mean_absolute_difference_in_changes_between_members_as_percent_of_their_mean_size": 1.3}, "rev-vdW-DF2 against r²SCAN+rVV10": {"on_each_member's_sign": {"agree": 2, "disagree": 0}, "on_each_pair's_order": {"agree": 1, "disagree": 0}, "mean_difference": -0.045, "mean_absolute_difference_as_percent_of_the_mean_size": 12.0, "mean_absolute_difference_in_changes_between_members_as_percent_of_their_mean_size": 13.7}, "RPBE against r²SCAN+rVV10": {"on_each_member's_sign": {"agree": 2, "disagree": 0}, "on_each_pair's_order": {"agree": 1, "disagree": 0}, "mean_difference": 0.05, "mean_absolute_difference_as_percent_of_the_mean_size": 43.5, "mean_absolute_difference_in_changes_between_members_as_percent_of_their_mean_size": 50.0}}}, {"quantity": "the largest rise on the whole way from the reactants to the products, any desorption included, in eV", "methods_and_checks": ["Plane-wave PAW DFT on slabs in VASP 6.6.1, with no zero-point terms. A learned potential proposed the structures, r²SCAN+rVV10 converged them, and any other method is a single point on those. This sort of step missed our check against measurements. Against 4 measured apparent activation energies, of silanes with silica's OH and of water with Al–CH₃, with zero-point terms added, r²SCAN+rVV10 was off by 0.27 eV on average (31% of their mean size), and too low in 2. On the same structures the error was 0.26 eV (30%) in HSE06-D3(BJ), 0.28 eV (33%) in rev-vdW-DF2, 0.48 eV (56%) in RPBE. Of 5 differences over 0.3 eV between those cases, r²SCAN+rVV10 had the right sign in 3, and was off by 0.45 eV (55%) on average. One reference was measured in supercritical CO₂, and one is our slope through two measured rates. No barrier of a metal precursor, or on a nitride, was checked. As a rough test of energies, one molecule's ligand exchanges in r²SCAN+rVV10 released this share of a whole cycle's measured heat, which includes the film's condensation: 72% for Al₂O₃. These checks, and any counts of repeated searches, are from calculations in our DFT code, another code. On our DFT code's structures for 81 cases, VASP's barriers and energies differed from that code's by a mean 0.016 eV in r²SCAN+rVV10 (1.4% of their mean size), by 0.009 eV or less in HSE06-D3(BJ) and RPBE (under 1%), and by 0.031 eV in rev-vdW-DF2 (3%). In the 38 quickest of 64 cases that were repeated whole, r²SCAN+rVV10's values differed by a median 0.013 eV (1%). But three of those searches ended with another path or site, and had values up to fourfold, or 1.5 eV, apart. RPBE has no dispersion term, so can put a state that dispersion binds, as it does a large adsorbed molecule, far too high. The methods' agreement is therefore also counted without it."], "members": [{"member": "0", "note": "Its own record lists a doubt.", "r²SCAN+rVV10": 0.63, "HSE06-D3(BJ)": 0.75, "rev-vdW-DF2": 0.6, "RPBE": 0.95}, {"member": "1", "r²SCAN+rVV10": 0.86, "HSE06-D3(BJ)": 0.9, "rev-vdW-DF2": 0.76, "RPBE": 0.71}], "agreement": {"margin": 0.03, "all methods but RPBE": {"on_each_member's_sign": {"agree": 2, "disagree": 0}, "on_each_pair's_order": {"agree": 1, "disagree": 0}}, "all methods": {"on_each_member's_sign": {"agree": 2, "disagree": 0}, "on_each_pair's_order": {"agree": 0, "disagree": 1}}, "HSE06-D3(BJ) against r²SCAN+rVV10": {"on_each_member's_sign": {"agree": 2, "disagree": 0}, "on_each_pair's_order": {"agree": 1, "disagree": 0}, "mean_difference": 0.08, "mean_absolute_difference_as_percent_of_the_mean_size": 10.7, "mean_absolute_difference_in_changes_between_members_as_percent_of_their_mean_size": 34.8}, "rev-vdW-DF2 against r²SCAN+rVV10": {"on_each_member's_sign": {"agree": 2, "disagree": 0}, "on_each_pair's_order": {"agree": 1, "disagree": 0}, "mean_difference": -0.065, "mean_absolute_difference_as_percent_of_the_mean_size": 8.7, "mean_absolute_difference_in_changes_between_members_as_percent_of_their_mean_size": 30.4}, "RPBE against r²SCAN+rVV10": {"on_each_member's_sign": {"agree": 2, "disagree": 0}, "on_each_pair's_order": {"agree": 0, "disagree": 1}, "mean_difference": 0.085, "mean_absolute_difference_as_percent_of_the_mean_size": 31.5, "mean_absolute_difference_in_changes_between_members_as_percent_of_their_mean_size": 204.3}}}, {"quantity": "the reaction energy, in eV", "methods_and_checks": ["Plane-wave PAW DFT on slabs in VASP 6.6.1, with no zero-point terms. A learned potential proposed the structures, r²SCAN+rVV10 converged them, and any other method is a single point on those. This sort of step missed our check against measurements. Against 4 measured apparent activation energies, of silanes with silica's OH and of water with Al–CH₃, with zero-point terms added, r²SCAN+rVV10 was off by 0.27 eV on average (31% of their mean size), and too low in 2. On the same structures the error was 0.26 eV (30%) in HSE06-D3(BJ), 0.28 eV (33%) in rev-vdW-DF2, 0.48 eV (56%) in RPBE. Of 5 differences over 0.3 eV between those cases, r²SCAN+rVV10 had the right sign in 3, and was off by 0.45 eV (55%) on average. One reference was measured in supercritical CO₂, and one is our slope through two measured rates. No barrier of a metal precursor, or on a nitride, was checked. As a rough test of energies, one molecule's ligand exchanges in r²SCAN+rVV10 released this share of a whole cycle's measured heat, which includes the film's condensation: 72% for Al₂O₃. These checks, and any counts of repeated searches, are from calculations in our DFT code, another code. On our DFT code's structures for 81 cases, VASP's barriers and energies differed from that code's by a mean 0.016 eV in r²SCAN+rVV10 (1.4% of their mean size), by 0.009 eV or less in HSE06-D3(BJ) and RPBE (under 1%), and by 0.031 eV in rev-vdW-DF2 (3%). In the 38 quickest of 64 cases that were repeated whole, r²SCAN+rVV10's values differed by a median 0.013 eV (1%). But three of those searches ended with another path or site, and had values up to fourfold, or 1.5 eV, apart. RPBE has no dispersion term, so can put a state that dispersion binds, as it does a large adsorbed molecule, far too high. The methods' agreement is therefore also counted without it."], "members": [{"member": "0", "note": "Its own record lists a doubt.", "r²SCAN+rVV10": -1.27, "HSE06-D3(BJ)": -1.35, "rev-vdW-DF2": -1.09, "RPBE": -0.25}, {"member": "1", "r²SCAN+rVV10": 0.17, "HSE06-D3(BJ)": 0.14, "rev-vdW-DF2": 0.14, "RPBE": -0.84}], "agreement": {"margin": 0.03, "all methods but RPBE": {"on_each_member's_sign": {"agree": 2, "disagree": 0}, "on_each_pair's_order": {"agree": 1, "disagree": 0}}, "all methods": {"on_each_member's_sign": {"agree": 1, "disagree": 1}, "on_each_pair's_order": {"agree": 0, "disagree": 1}}, "HSE06-D3(BJ) against r²SCAN+rVV10": {"on_each_member's_sign": {"agree": 2, "disagree": 0}, "on_each_pair's_order": {"agree": 1, "disagree": 0}, "mean_difference": -0.055, "mean_absolute_difference_as_percent_of_the_mean_size": 7.6, "mean_absolute_difference_in_changes_between_members_as_percent_of_their_mean_size": 3.5}, "rev-vdW-DF2 against r²SCAN+rVV10": {"on_each_member's_sign": {"agree": 2, "disagree": 0}, "on_each_pair's_order": {"agree": 1, "disagree": 0}, "mean_difference": 0.075, "mean_absolute_difference_as_percent_of_the_mean_size": 14.6, "mean_absolute_difference_in_changes_between_members_as_percent_of_their_mean_size": 14.6}, "RPBE against r²SCAN+rVV10": {"on_each_member's_sign": {"agree": 1, "disagree": 1}, "on_each_pair's_order": {"agree": 0, "disagree": 1}, "mean_difference": 0.005, "mean_absolute_difference_as_percent_of_the_mean_size": 141.0, "mean_absolute_difference_in_changes_between_members_as_percent_of_their_mean_size": 141.0}}}]}